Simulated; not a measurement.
{"property": "capture of carriers at a defect's level", "host": "wurtzite GaN", "formula": "GaN", "space_group": "P6_3mc", "defect": "an interstitial Rh", "symbol": "Rh_i", "level": "(0/-1)", "series": ["Capture at the levels of Rh_i in wurtzite GaN", "Capture at the (0/-1) level of Rh_i in wurtzite GaN, alone and with a neighbouring defect", "Capture at the (0/-1) level of interstitials in wurtzite GaN", "Capture at the (0/-1) level of interstitial Rh, in several hosts"], "method": "Every value is calculated by DFT, and not measured, in our plane-wave PAW DFT code. Each is under its method's name: the screened hybrid HSE06; DD-r²SCAN, which is r²SCAN with a share of 1/ε∞ = 0.184 of unscreened exact exchange; the middle-range hybrid HISS; or plain r²SCAN, whose gap is too narrow. The cell has 156 sites, on r²SCAN's lattice, with one mean-value k-point and smooth cutoffs centred on 480 eV (HSE06 and HISS) and 510 eV (DD-r²SCAN and r²SCAN). Each charge's start came from a search of many sites, shapes and spins in r²SCAN and HSE06. HSE06 relaxed those starts. To find two states that a downhill path joins, one charge's structure is then given the other charge and relaxed. Each method relaxed both states at those spins, and followed each along the line through the minima, with closed shells kept unpolarised. Lower electronic states were searched for at both minima's structures, and not at the other points. The points take a looser SCF tolerance than the default, which moved a test's energy by under 0.2 meV. Where the carrier leaves its orbital on the defect, the difference of the two curves is extended as a straight line. Levels have Kumagai and Oba's correction (Phys. Rev. B 89, 195205), and count from that method's own band edges. The ions beyond the cell are added, as a second vibration that a point charge displaces, to the relaxation energies, Huang–Rhys factors, light, barriers and cross-sections. Cross-sections follow Alkauskas, Yan and Van de Walle (Phys. Rev. B 90, 075202), on each method's anharmonic curves. All take HSE06's electron–phonon coupling with the bands within 26 meV of the edge, uncorrected for the cell's charge, and a point charge's Sommerfeld factor at HSE06's harmonic mean mass. That analysis is by our own code. There is no spin–orbit coupling, dispersion term, vibrational entropy or narrowing of the gap by vibrations.", "lab_check": {"result": "This kind missed most of the marks that were set before it was compared with measurements. Only its levels passed. The figures are HSE06's, mostly for Si, Ge and GaN, and no gate oxide or silicon nitride was checked.", "levels": "Passed in HSE06 and DD-r²SCAN, and missed in the other two. 55 of 57 were found, and missed by 0.13 eV on average (10% of the gap), and by up to 0.67. DD-r²SCAN's missed by 0.13, HISS's by 0.18 and r²SCAN's by 0.28. Differences within a host missed by 0.14 eV, which is 90% of their mean size, though those over 0.2 eV had the right sign in 93% of pairs. The only three in oxides (Ga₂O₃ and ZnO) were all about 0.4 eV too shallow (34 to 71% of their depth). HSE06's gaps of GaN and AlN are 8% too narrow, and the other hybrids' 5 to 16% too wide. Oxides' gaps may be further off.", "relaxation_energies": "Missed. 20 were too large by 0.17 eV on average (53% of the measured mean), as an offset and not a factor, and the other hybrids' were larger still. In GaN about 0.07 eV of that comes from how the measured ones are defined. Changes within a host were good to 28%, and those over 0.1 eV had the right sign in 96% of pairs. Ten phonon energies were 37% too low, largely as they leave out the ions beyond the cell.", "light": "Missed. All 16 energies were too low, by 0.45 eV on average (17%; DD-r²SCAN's missed by 12% and HISS's by 11%) and by up to 1.3 in ZnO, though changes over 0.2 eV within a host all had the right sign. Ten widths in GaN were within 11% on average, but their order was unreliable.", "cross_sections": "Missed badly. 30 of 44 got a value. The 16 that release under three times their relaxation energy were off by a median factor of 10, and by up to 10⁵. The other 14 were off by a median factor of about 6,000, and by up to 10¹⁰ or more, nearly all too low, as were all 7 at attractive centres.", "barriers": "Missed. The cross-sections' own had a value for only 11, which missed by 0.02 eV on average, or as much as their size. Of the 16 classical barriers on the curves, 8 were under 0.1 eV, and the rest were 0.12 to 2.3 eV. So a high barrier or a small cross-section here doesn't show that the real capture is slow."}, "known_error": "A random sample, of 69 levels of 25 defects, was repeated in HSE06 in a cell about twice as large, at one k-point. In gaps over 2 eV the levels moved by 0.3% of the gap on average, the relaxation energies by 1.5% of their mean and the barriers by 5% of theirs. In narrower gaps those were 1.3%, 7% and 27%, the last mostly in a few cases. Cross-sections typically moved under twofold, but at worst by over 10⁵ (in Ge). By the later, fuller set of those repeats, about one in nine distances between the minima, and one in seven Huang–Rhys factors, moved by 10% or more. Searching 26 crossings in all coordinates changed their barriers by about 20% of their mean, and lowered 5 by over 0.1 eV. In a small cell, VASP's HSE06 repeated 172 sums of the two relaxation energies to 0.3% of their mean in the wider gaps, and to 0.5% in the narrower. In one more it ended in another electronic state, and was 55% higher. A barrier that rests on an extended curve is rough. Searching 47 defects again, with three times the random moves, found a state that was over 0.1 eV lower at 5 of their 154 stable charges (3%), all in oxides.", "definitions": "Q is the mass-weighted distance along the straight line from the higher charge's minimum (x = 0) to the lower's (x = 1). A charge's relaxation energy is its energy at the other's structure above its own minimum. Its phonon energy is from the cell's curvature along Q about that minimum, and its Huang–Rhys factor counts the phonons in its relaxation. A barrier on the curves is the least classical energy at which the two states meet, with the carrier at its band's edge. Tunnelling or a crossing off the line can make a real activation energy far lower, and a repulsive centre's field adds to it. Marcus's is (released − λ)²/4λ, for the mean relaxation energy λ, where the two are within twofold. A capture is inverted if it releases more than the final charge's relaxation energy. Light's energies are vertical ones, between the level and that band's edge. They're given where they lie in the gap and both charges keep the carrier on the defect, and don't show that it glows. A width is at half height, for a Gaussian. It takes one vibration along the line for all those in the cell, and so is narrower than they would give wherever soft and stiff ones both take part. A cross-section is for direct capture by many phonons alone, into one final structure, and is the coefficient over √(3kT/m), with the density-of-states mass. It leaves out capture through excited or hydrogen-like states, other vibrations, Auger capture and light, so a real one can be far larger. The carrier is taken to be in its band, though many oxides trap holes by themselves. A host's atom between the sites, with an empty site beside it, has sometimes just swung aside by about 1 Å, with its bonds whole. A small v is a vacancy.", "notes_with_values_in_HSE06_unless_they_name_another_method": ["Some of these results are doubtful; see the notes after them."], "band_gap_eV": {"HSE06": 3.21, "DD-r²SCAN": 3.69, "HISS": 4.06, "r²SCAN": 2.36}, "level_above_valence_band_eV": {"HSE06": 2.53, "DD-r²SCAN": 2.77, "HISS": 3.04, "r²SCAN": 1.96}, "distance_between_the_minima_u½Å": {"HSE06": 1.35, "DD-r²SCAN": 1.36, "HISS": 4.49, "r²SCAN": 1.35}, "longest_move_of_an_atom_Å": {"HSE06": 0.14, "DD-r²SCAN": 0.14, "HISS": 0.35, "r²SCAN": 0.14}, "part_of_each_relaxation_energy_from_ions_beyond_the_cell_eV": 0.14, "states": [{"charge": 0, "net_spin_μB": 1, "structure_in_HSE06": "Of the host's other atoms, these have drawn apart: N–Ga from 1.95 to 2.67 Å and Ga–N from 1.95 to 2.69 Å.", "relaxation_energy_eV": {"HSE06": 0.57, "DD-r²SCAN": 0.59, "HISS": 0.64, "r²SCAN": 0.53}, "phonon_energy_meV": {"HSE06": 45, "DD-r²SCAN": 45, "HISS": 17, "r²SCAN": 43}, "Huang_Rhys_factor": {"HSE06": 11.0, "DD-r²SCAN": 11.0, "HISS": 30.0, "r²SCAN": 11.0}}, {"charge": -1, "net_spin_μB": 0, "structure_in_HSE06": "One Rh lies between the sites, with 3 N at 2.06 to 2.41 Å and 5 Ga at 2.16 to 2.50 Å. Of the host's other atoms, these have drawn apart: N–Ga from 1.95 to 2.79 Å and Ga–N from 1.95 to 2.84 Å.", "relaxation_energy_eV": {"HSE06": 0.55, "DD-r²SCAN": 0.56, "HISS": 0.88, "r²SCAN": 0.51}, "phonon_energy_meV": {"HSE06": 43, "DD-r²SCAN": 44, "HISS": 19, "r²SCAN": 41}, "Huang_Rhys_factor": {"HSE06": 11.0, "DD-r²SCAN": 11.0, "HISS": 40.0, "r²SCAN": 10.0}}], "electron_capture": {"reaction": "Rh_i(0) + e⁻ → Rh_i(-1)", "centre": "neutral", "energy_released_eV": {"HSE06": 0.69, "DD-r²SCAN": 0.92, "HISS": 1.02, "r²SCAN": 0.4}, "barrier_on_the_curves_eV": {"HSE06": 0.01, "DD-r²SCAN": 0.06, "HISS": 0.01, "r²SCAN": 0.01}, "Marcus's_barrier_eV": {"HSE06": 0.01, "DD-r²SCAN": 0.05, "HISS": 0.02, "r²SCAN": 0.01}, "emitted_light_eV": {"HSE06": 0.14, "DD-r²SCAN": 0.35, "HISS": 0.14}, "absorbed_light_that_frees_the_carrier_eV": {"HSE06": 1.26, "DD-r²SCAN": 1.51, "HISS": 1.66, "r²SCAN": 0.93}, "doubts_on_the_cross_section": "The coupling along the line is very weak, as it is where symmetry forbids it, so other vibrations, or a band just past the edge, may carry the capture.", "direct_multiphonon_cross_section_at_300_K_cm²": {"HSE06": 9e-18, "DD-r²SCAN": 3.1e-18, "r²SCAN": 8.2e-18}, "its_range_among_the_hybrids_in_decades": 0.5, "in_HSE06": {"coupling_eV_per_u½Å": 0.002, "coupling_taken_at": "Rh_i(-1)", "Sommerfeld_factor_at_300_K": 1.0, "coefficient_at_300_K_cm³_per_s": 2.3e-10, "cross_section_cm²": {"150 K": 1.3e-17, "450 K": 7.2e-18}, "its_activation_energy_near_300_K_eV": -0.01}}, "hole_capture": {"reaction": "Rh_i(-1) + h⁺ → Rh_i(0)", "centre": "attractive", "energy_released_eV": {"HSE06": 2.53, "DD-r²SCAN": 2.77, "HISS": 3.04, "r²SCAN": 1.96}, "barrier_rests_on_an_extended_curve_in": "HSE06, DD-r²SCAN, HISS and r²SCAN", "barrier_on_the_curves_eV": {"HISS": "over 2.5"}, "Marcus's_barrier_eV": {"HSE06": 1.73, "DD-r²SCAN": 2.09, "HISS": 1.69, "r²SCAN": 1.01}, "emitted_light_eV": {"HSE06": 1.96, "DD-r²SCAN": 2.18, "HISS": 2.39, "r²SCAN": 1.43}, "its_width_at_0_K_eV": {"HSE06": 0.42, "DD-r²SCAN": 0.42, "HISS": 0.31, "r²SCAN": 0.4}, "absorbed_light_that_frees_the_carrier_eV": {"HSE06": 3.07, "DD-r²SCAN": 3.34, "HISS": 3.92}, "doubts_on_the_cross_section": "In HSE06 the capture releases over three times its relaxation energy, where one vibration gives far too little, and other routes usually take over. An attractive centre often captures much faster through its hydrogen-like states.", "direct_multiphonon_cross_section_at_300_K_cm²": {"HSE06": "under 1e-24", "DD-r²SCAN": "under 1e-24", "r²SCAN": 1.5e-21}, "in_HSE06": {"coupling_eV_per_u½Å": 0.023, "coupling_taken_at": "Rh_i(0)", "Sommerfeld_factor_at_300_K": 12.0}}, "agreement_between_methods": {"the_level_lies": {"in the gap's upper half": "HSE06, DD-r²SCAN, HISS and r²SCAN"}, "the_lower_barrier_on_the_curves_is": {"the electron's": "HSE06, DD-r²SCAN, HISS and r²SCAN"}, "the_electron's_capture_is": {"inverted": "HSE06, DD-r²SCAN and HISS", "not inverted": "r²SCAN"}, "the_hole's_capture_is": {"inverted": "HSE06, DD-r²SCAN, HISS and r²SCAN"}, "range_of_λ_among_the_hybrids_as_percent_of_its_mean": 32}, "atoms_in_HSE06": {"orbital_that_takes_the_carrier": "By Löwdin's projections at x = 0.5 and one k-point, which can make like atoms differ, it has 53% on Rh1 (mostly d), 14% on N2 (mostly p) and 14% on N1 (mostly p), and 1% on the half of the atoms that is furthest from the defect.", "bonds_and_near_distances_that_change_most_Å_from_0_to_-1": ["N1–Rh1 1.983 → 2.068", "N2–Rh1 1.985 → 2.063", "Ga2–N1 2.007 → 1.948", "Ga3–N2 1.998 → 1.943", "N3–Rh1 2.369 → 2.414", "Ga4–N1 1.970 → 1.926"], "columns": "atom | place at x = 0, in Å from the defect's middle | move to x = 1, in Å | moments at x = 0 and 1, in μB | Bader charges likewise", "nearest_atoms": ["Rh1 | 0.00 0.00 0.00 | -0.01 -0.03 0.04 | 0.55 0.00 | -0.13 -0.40", "N1 | -1.29 1.51 0.09 | 0.01 0.11 -0.03 | 0.15 0.00 | -1.52 -1.59", "N2 | 0.67 -1.87 0.08 | 0.13 -0.06 -0.04 | 0.15 0.00 | -1.52 -1.58", "Ga1 | -1.65 -0.94 1.09 | -0.02 -0.01 -0.02 | 0.00 0.00 | 1.37 1.29", "N3 | 2.05 1.18 0.17 | 0.02 0.01 -0.01 | 0.04 0.00 | -1.64 -1.66", "Ga2 | 0.41 2.18 0.92 | 0.00 -0.03 -0.03 | 0.01 0.00 | 1.64 1.65", "Ga3 | 2.10 -0.75 0.91 | -0.01 0.01 -0.03 | 0.01 0.00 | 1.64 1.65", "Ga4 | -1.27 1.15 -1.85 | 0.03 0.00 0.04 | 0.01 0.00 | 1.67 1.67", "Ga5 | 0.36 -1.67 -1.85 | 0.01 0.02 0.04 | 0.01 0.00 | 1.67 1.67"]}, "curves_in_HSE06": {"columns": "x | Q in u½Å | the cell's energy in eV above its own minimum, of Rh_i(0) | of Rh_i(-1). Brackets mark a point that the curve leaves out, as one charge's electrons are changing their state there or before it, and a dash one that wasn't obtained.", "points": ["-2.45 | -3.31 | 2.578 | (4.298)", "-1.78 | -2.40 | 1.391 | 2.948", "-1.16 | -1.57 | 0.599 | 1.836", "-0.57 | -0.76 | 0.142 | 0.979", "0.00 | 0.00 | 0.000 | 0.403", "0.25 | 0.34 | 0.027 | 0.227", "0.50 | 0.68 | 0.109 | 0.101", "0.75 | 1.01 | 0.243 | 0.025", "1.00 | 1.35 | 0.427 | 0.000", "1.59 | 2.15 | 1.040 | 0.138", "2.23 | 3.01 | (1.848) | 0.593", "2.90 | 3.92 | – | 1.388", "3.63 | 4.91 | – | 2.583"]}, "host_crystal": {"primitive_cell_Å": ["3.1839 0.0000 0.0000", "-1.5920 2.7574 0.0000", "0.0000 0.0000 5.1846"], "supercell_matrix": [[3, -1, 1], [-2, -3, 2], [1, -2, -2]], "nearest_image_Å": 12.6, "means_over_directions_in_r²SCAN": {"optical_permittivity": 5.43, "static_permittivity": 9.95, "mean_longitudinal_optical_phonon_meV": 91}, "masses_of_one_band_and_valley_in_HSE06": {"electron": {"density_of_states": 0.2, "harmonic_mean": 0.2}, "hole": {"density_of_states": 1.4, "harmonic_mean": 0.51}}}, "notes_on_the_results": {"notes_with_values_in_HSE06_unless_they_name_another_method": ["This Rh_i(0) lies 0.03 eV above the lowest that was found at that charge. The level between the two charges' lowest states is at 2.55 eV from the valence band's edge.", "In HISS an atom ended over 0.25 Å from its start, so the values are for another structure than HSE06's."]}, "run_times": ["HSE06 relaxation and search for lower electronic states in our DFT code, 3 runs (157 atoms): 21 to 45 s each on one H100.", "HSE06 in our DFT code: both charges' relaxations, the points of both curves, and the searches for lower electronic states (157 atoms): 219 s on one H100.", "HSE06 relaxation of the perfect supercell, and band edges in the primitive cell, in our DFT code (156 atoms): 19 s on one H200.", "HSE06 electron–phonon couplings with the band edges in our DFT code (157 atoms): 139 s on one H100.", "DD-r²SCAN in our DFT code: both charges' relaxations, the points of both curves, and the searches for lower electronic states (157 atoms): 240 s on one H100.", "DD-r²SCAN relaxation of the perfect supercell, and band edges in the primitive cell, in our DFT code (156 atoms): 17 s on one H200.", "HISS in our DFT code: both charges' relaxations, the points of both curves, and the searches for lower electronic states (157 atoms): 259 s on one H100.", "HISS relaxation of the perfect supercell, and band edges in the primitive cell, in our DFT code (156 atoms): 28 s on one H200.", "r²SCAN in our DFT code: both charges' relaxations, the points of both curves, and the searches for lower electronic states (157 atoms): 943 s on 32 vCPUs (AMD EPYC 9755).", "r²SCAN relaxation of the perfect supercell, and band edges in the primitive cell, in our DFT code (156 atoms): 12 s on one H200."]}